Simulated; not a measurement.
{"formula": "Pd2SeBr2", "space_group": "I4_1/amd", "property": "spin–orbit splittings at the band edges", "method": {"name": "r²SCAN with spin–orbit coupling", "program": "dft", "known_error": "In our tests on 11 semiconductors with no atom heavier than tellurium, r²SCAN's split-off energies were typically 5% under the measured ones (in Carrier and Wei, arXiv:cond-mat/0403409), while its gaps are usually too narrow, and its spin splittings have had only one test against measurement (Sakano et al., arXiv:1205.3005)."}, "notes": ["The bands, and so the gap, were made self-consistent with spin–orbit coupling, with no atom moved.", "The crystal has an inversion, which with time reversal keeps every level twofold, so no band's spins are split.", "Coordinates of k are in the reciprocal axes of the conventional cell."], "caution": "The crystal's structure or ground state is in some doubt; see the notes after the results.", "values": {"r²SCAN_gap_without_the_coupling_eV": 0.74, "r²SCAN_gap_with_the_coupling_eV": 0.73, "valence_top_at": "near k = (0.07, 0.01, 1)", "conduction_bottom_at": "near k = (0.37, 0.01, 0.01)", "valence_spin_splitting_meV": 0, "valence_spin_splitting_coefficient_α_eV_Å": 0, "conduction_spin_splitting_meV": 0, "conduction_spin_splitting_coefficient_α_eV_Å": 0}, "structure": {"origin_choice": 2, "cell": {"a": 7.182, "c": 12.776}, "sites": [["Pd", "8c", 0, 0, 0], ["Se", "4a", 0, 0.75, 0.125], ["Br", "8e", 0, 0.25, 0.1327]], "relaxed_in": "r²SCAN+rVV10", "starting_structure": "a calculated one, made by putting other elements into a structure from the Materials Project or the Crystallography Open Database and relaxing it with the learned potential PET-OMat"}, "ground_state": {"method": "r²SCAN+rVV10", "program": "dft", "energy_above_hull_meV_per_atom": 108, "magnetic_order": "none"}, "notes_on_the_results": {"notes": ["Without the coupling, neither edge is a threefold level that lies clear of the other bands, so no split-off energy is given.", "The remaining notes are on the crystal's structure and ground state.", "In our tests on compounds of Rh, Ir, Pd, Pt or Au with oxygen or a halogen, so narrow a gap in r²SCAN+rVV10 was typically 45 to 65% narrower than HSE06's, which may itself be too wide."]}, "run_times": {"this_property": ["r²SCAN single point, 2 runs (10 atoms): 7 s (32 k-points) and 11 s (147 k-points) on 4 vCPUs (AMD EPYC).", "r²SCAN single point with band energies (10 atoms, 75 k-points, bands at 63 k-points): 8 s on 16 vCPUs (AMD EPYC).", "r²SCAN single point with band energies, 2 runs (10 atoms, 75 k-points): 9 s (bands at 10 k-points) and 10 s (bands at 11 k-points) on 4 vCPUs.", "r²SCAN+SOC single point with band energies (10 atoms, 75 k-points, with a search for the band edges over many further k-points): 15 s on 16 vCPUs (AMD EPYC).", "Together these used 8.6 vCPU-minutes."]}}